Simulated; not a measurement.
{"formula": "La2AuAs2O", "space_group": "C2/m", "property": "Mössbauer parameters", "of": {"nucleus": "197Au"}, "method": {"name": "r²SCAN", "program": "dft", "known_error": "Those of linear gold(I) were 11 to 38% too small, and those of square-planar gold(III) up to 1.9 mm/s off, most of all where the measured one is near zero."}, "notes": ["Spin–orbit coupling is left out, which can move the gradients at and beside Au. In our tests it moved some heavy elements' by next to nothing, and Bi's in Bi₂Se₃ by over half.", "The line was fitted to shifts from −1.47 to +2.45 mm/s, so one outside that range may be further off."], "caution": "The crystal's structure or ground state is in some doubt; see the notes after the results.", "structure": {"cell": {"a": 15.634, "b": 4.393, "c": 10.361, "beta": 130.79}, "sites": [["La", "4i", 0.1356, 0, 0.318], ["La", "4i", 0.1772, 0, 0.7362], ["Au", "4i", 0.4135, 0, 0.1278], ["As", "4i", 0.1463, 0, 0.0279], ["As", "4i", 0.4456, 0, 0.5459], ["O", "4i", 0.2769, 0, 0.628]], "relaxed_in": "r²SCAN", "starting_structure": "a calculated one, made by putting other elements into a structure from the Materials Project or the Crystallography Open Database and relaxing it with the learned potential PET-OMat"}, "values": {"sites": {"Au": {"isomer_shift_mm_per_s": null, "quadrupole_splitting_mm_per_s": 5.34, "Vzz_1e21_V_per_m2": 49.6, "asymmetry": 0.29, "Vzz_axis": "at 89° to its shortest bond (to As)"}}}, "ground_state": {"method": "r²SCAN", "program": "dft", "energy_above_hull_meV_per_atom": 0, "magnetic_order": "none"}, "notes_on_the_results": {"notes": ["The parameters are for atoms at rest. Velocities are for the γ ray of 77.3 keV. The splitting has the sign of eQVzz, for the ground level's tabulated quadrupole moment Q of +547 mb (Stone, IAEA, INDC(NDS)-0833, 2021).", "At Au the isomer shift comes out as +2.74 mm/s.", "By Löwdin's projections in the DFT code, Au's d orbitals hold 9.62 electrons, and dxy + dx²−y² − (dxz + dyz)/2 − dz² is −0.06, with z along the axis of Vzz. These counts move charge from anions to cations, so they compare only between sites with like neighbours, and to about 0.03 electron. A positive imbalance makes Vzz more positive, but uneven p orbitals, which aren't counted, often outweigh it.", "The isomer shift is against a source in Pt, from the density at the nucleus by a straight line that is fitted to the measured shifts of 12 sites. It misses those by nearly a fifth of their range, so the shift isn't given as a value.", "The remaining notes are on the crystal's structure and ground state.", "In r²SCAN, a gap as narrow as this crystal's is often half the real one, or less."]}, "run_times": {"this_property": ["r²SCAN single point with electric field gradients (12 atoms, 160 k-points): 59 s on 4 vCPUs (Intel Xeon).", "r²SCAN single point (12 atoms, 160 k-points): 43 s on 4 vCPUs (AMD EPYC).", "Together these used 6.8 vCPU-minutes."]}}